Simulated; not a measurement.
{"formula": "Cr2PaSe6", "space_group": "C2/m", "property": "relaxed structure and formation energy", "method": {"name": "r²SCAN+rVV10", "program": "dft", "known_error": "On compounds of Pa to Cm in our tests, with or without rVV10, it missed over 50 measured formation enthalpies by 0.07 to 0.08 eV per atom and 147 volumes by 2.2% on average. Its competing phases and elements may have used any of our builds. Put on one zero, their energies agreed within 0.13 meV per atom in nine of ten, but about one magnetic run in fifty ended in another state."}, "notes": ["A learned potential took the relaxation's first steps, and DFT finished it. No distortion of lower symmetry was looked for, except any that an order of spins or orbitals brings, so the crystal may be unstable against one.", "The values with spin–orbit coupling rest on a further run, with no atom moved and the spins started along c. All the others leave it out. With Pa to Cm we haven't tested the coupling's effect on the formation energy against measurement, and it can differ much between functionals and between programs.", "The hull is built from a list of measured and predicted phases of these elements, in the same method. Most of those were relaxed by a learned potential and then loosely by DFT, which in a few left the potential's cell as it was.", "In our tests the cohesive energies of 22 transition metals missed by 0.4 eV per atom on average, and a compound carries its elements' errors in proportion.", "In our tests the cohesive energies of Th to Cm missed by up to 1 eV per atom.", "The states at the Fermi level are averaged over about 0.1 eV.", "A label such as Se1 counts that element's sites, in the structure's order.", "Our list of phases has no other structure of this formula, so none was compared.", "Few compounds of Pa have been made, so a missing competing phase is likelier than usual.", "Protactinium has no stable isotope, so this crystal is radioactive.", "Without a U, r²SCAN+rVV10 can turn an insulating sulfide or selenide with moments into a metal, as r²SCAN did GaV₄S₈ in our tests, though most such metals had no gap in HSE06 either.", "r²SCAN+rVV10 can give a metal moments that are too large, or that the real one lacks, and can choose the wrong order."], "caution": "Some of these results are doubtful; see the notes after them.", "values": {"formation_energy_eV_per_atom": -0.979, "energy_above_hull_meV_per_atom": 87, "cohesive_energy_eV_per_atom": 4.38, "band_gap_eV": 0.0, "states_at_fermi_level_per_eV_per_atom": 0.33, "unenhanced_sommerfeld_coefficient_mJ_per_K2_per_mol_of_atoms": 0.79, "density_g_per_cm3": 6.17, "volume_Å3_per_atom": 24.2, "magnetic_order": "ferromagnetic", "kind_of_order_is_decided_in_this_method": false, "net_moment_μB_per_formula_unit": 5.56, "formation_energy_with_spin_orbit_eV_per_atom": -0.99, "band_gap_with_spin_orbit_eV": 0.0, "states_at_fermi_level_with_spin_orbit_per_eV_per_atom": 0.33, "dimensions_of_bonding": 2, "is_polar": false, "nearest_neighbours_Å": {"Cr–Se": 2.45, "Pa–Se": 2.75}, "neighbours": {"Cr": "6 Se at 2.45 to 2.60 Å [CrSe₆ octahedron, angles 80 to 101°]", "Pa": "6 Se (2 at 2.75 and 4 at 2.77 Å) [PaSe₆ octahedron]", "Se1": "3 Cr (1 at 2.45 and 2 at 2.52 Å)", "Se2": "2 Cr at 2.59 Å and 1 Pa at 2.75 Å", "Se3": "1 Cr at 2.60 Å and 2 Pa at 2.77 Å"}, "shortest_distances_of_other_pairs_Å": {"Cr–Cr": 3.65, "Cr–Pa": 3.75, "Pa–Pa": 3.9}, "lowest_mixture_of_other_formulas": [{"formula": "Cr2Se3", "space_group": "R-3", "share_of_atoms": 0.556, "formation_energy_eV_per_atom": -0.834, "structure_is_from": "the Materials Project"}, {"formula": "PaSe3", "space_group": "P2_1/m", "share_of_atoms": 0.444, "formation_energy_eV_per_atom": -1.356, "structure_is_by_analogy": true}], "energy_above_that_mixture_meV_per_atom": 87}, "structure": {"cell": {"a": 13.768, "b": 3.9, "c": 8.34, "beta": 103.51}, "sites": [["Cr", "4i", 0.3303, 0, 0.6635], ["Pa", "2a", 0, 0, 0], ["Se", "4i", 0.1531, 0, 0.52], ["Se", "4i", 0.2002, 0, 0.1501], ["Se", "4i", 0.4771, 0, 0.2249]], "relaxed_in": "r²SCAN+rVV10", "before_relaxation": {"source": "a calculated one from the Alexandria database", "space_group": "C2/m", "cell": {"a": 14.734, "b": 3.838, "c": 8.996, "beta": 111.09}, "sites": [["Cr", "4i", 0.3241, 0, 0.6528], ["Pa", "2a", 0, 0, 0], ["Se", "4i", 0.15, 0, 0.5137], ["Se", "4i", 0.1978, 0, 0.1681], ["Se", "4i", 0.4839, 0, 0.2136]]}}, "notes_on_the_results": {"notes": ["Through its 6 Se, Cr shares edges with 4 Cr and 2 Pa. Through its 6 Se, Pa shares edges with 4 Cr and 2 Pa.", "The strongest bonds, judged by their lengths, form layers, and the shortest contact between those is Se–Se at 3.65 Å.", "The formation energy is relative to antiferromagnetic bcc Cr, tetragonal Pa and trigonal Se.", "The magnetic order is undecided, since the lowest states are too close to rank with confidence."]}, "run_times": {"relaxation_and_ground_state": ["The learned potential PET-OMat, first guess at the structure, which DFT may not use (9 atoms): 10 s on 4 vCPUs (Intel Xeon).", "r²SCAN+rVV10 single point, 2 runs (9 atoms): 21 s (144 k-points, light settings) and 23 s (48 k-points, spin-polarised) on 4 vCPUs (Intel Xeon).", "r²SCAN+rVV10 single point, 22 runs (spin-polarised, light settings): from 10 s (9 atoms, 160 k-points) to 63 s (36 atoms, 40 k-points) on 16 vCPUs (Intel Xeon), summing to 10 min.", "r²SCAN+rVV10 relaxation, 4 runs (spin-polarised): from 28 s (9 atoms, 200 k-points, 4 steps) to 2.0 min (18 atoms, 240 k-points, 5 steps) on 16 vCPUs (Intel Xeon), summing to 4.5 min.", "r²SCAN+rVV10 single point with band energies (9 atoms, 480 k-points, bands at 301 k-points, spin-polarised): 65 s on 16 vCPUs (Intel Xeon).", "r²SCAN+rVV10 single point with density of states (9 atoms, 96 k-points, 768-point k-mesh for the density of states, spin-polarised): 28 s on 16 vCPUs (Intel Xeon).", "r²SCAN+rVV10+SOC single point with density of states (9 atoms, 96 k-points, 768-point k-mesh for the density of states): 65 s on 16 vCPUs (Intel Xeon).", "Together these used 4.7 vCPU-hours."]}}